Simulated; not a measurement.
{"formula": "Ba2CaAu4Sn3", "space_group": "P-4m2", "property": "relaxed structure and formation energy", "method": {"name": "r²SCAN", "program": "dft", "known_error": "On alloys and other crystals with few anions or none in our tests, it missed measured formation enthalpies by 0.05 eV per atom and volumes by 1.5% on average. Its competing phases and elements may have used any of our builds. Put on one zero, their energies agreed within 0.13 meV per atom in nine of ten, but about one magnetic run in fifty ended in another state."}, "notes": ["A learned potential took the relaxation's first steps, and DFT finished it. No distortion of lower symmetry was looked for, except any that an order of spins or orbitals brings, so the crystal may be unstable against one.", "The values with spin–orbit coupling rest on a further run, with no atom moved. All the others leave it out.", "The hull is built from a list of measured and predicted phases of these elements, in the same method. Most of those were relaxed by a learned potential and then loosely by DFT, which in a few left the potential's cell as it was.", "In our tests the cohesive energies of 22 transition metals missed by 0.4 eV per atom on average, and a compound carries its elements' errors in proportion.", "The states at the Fermi level are averaged over about 0.1 eV.", "A label such as Au1 counts that element's sites, in the structure's order.", "The formation energy is relative to bcc Ba, fcc Ca, fcc Au and grey Sn.", "Our list of phases has no other structure of this formula, so none was compared.", "r²SCAN puts grey tin, the reference for Sn, about 0.1 eV per atom too far below white tin, the metal (against the real difference in Mehl et al., arXiv:2010.07168). So a metal's formation energy can be about 0.1 eV too high for each Sn atom, as our fit to measured intermetallics also finds, with a wide scatter. That changes its energy above the hull only where elemental Sn is a competing phase."], "structure": {"cell": {"a": 4.864, "c": 11.468}, "sites": [["Ba", "2g", 0, 0.5, 0.2711], ["Ca", "1a", 0, 0, 0], ["Au", "1c", 0.5, 0.5, 0.5], ["Au", "1d", 0, 0, 0.5], ["Au", "2g", 0, 0.5, 0.8595], ["Sn", "1b", 0.5, 0.5, 0], ["Sn", "2g", 0, 0.5, 0.6218]], "relaxed_in": "r²SCAN", "before_relaxation": {"source": "a calculated one from the Alexandria database", "space_group": "P-4m2", "cell": {"a": 4.906, "c": 11.591}, "sites": [["Ba", "2g", 0, 0.5, 0.2711], ["Ca", "1a", 0, 0, 0], ["Au", "1c", 0.5, 0.5, 0.5], ["Au", "1d", 0, 0, 0.5], ["Au", "2g", 0, 0.5, 0.8596], ["Sn", "1b", 0.5, 0.5, 0], ["Sn", "2g", 0, 0.5, 0.6223]]}}, "values": {"formation_energy_eV_per_atom": -0.713, "energy_above_hull_meV_per_atom": 53, "cohesive_energy_eV_per_atom": 3.68, "band_gap_eV": 0.0, "states_at_fermi_level_per_eV_per_atom": 0.4, "unenhanced_sommerfeld_coefficient_mJ_per_K2_per_mol_of_atoms": 0.93, "density_g_per_cm3": 8.93, "volume_Å3_per_atom": 27.13, "magnetic_order": "none", "formation_energy_with_spin_orbit_eV_per_atom": -0.721, "band_gap_with_spin_orbit_eV": 0.0, "states_at_fermi_level_with_spin_orbit_per_eV_per_atom": 0.4, "dimensions_of_bonding": 3, "is_polar": false, "nearest_neighbours_Å": {"Au–Sn": 2.73, "Ca–Au": 2.92, "Ba–Au": 3.58}, "neighbours": {"Ba": "8 Au (4 at 3.58 and 4 at 3.75 Å), 7 Sn (4 at 3.65, 2 at 3.95 and 1 at 4.02 Å) and 2 Ca at 3.95 Å", "Ca": "4 Au at 2.92 Å, 4 Sn at 3.44 Å and 4 Ba at 3.95 Å [distorted cuboctahedron]", "Au1 and Au2": "4 Sn at 2.80 Å, 4 Au at 3.44 Å and 4 Ba at 3.58 Å", "Au3": "3 Sn (1 at 2.73 and 2 at 2.92 Å), 2 Ca at 2.92 Å and 4 Ba at 3.75 Å", "Sn1": "4 Au at 2.92 Å, 4 Ca at 3.44 Å and 4 Ba at 3.95 Å [distorted cuboctahedron]", "Sn2": "5 Au (1 at 2.73 and 4 at 2.80 Å) and 4 Ba at 3.65 Å [1 more Ba at 4.02 Å]"}, "lowest_mixture_of_other_formulas": [{"formula": "BaAuSn", "space_group": "Imm2", "share_of_atoms": 0.3, "formation_energy_eV_per_atom": -0.807, "structure_is_from": "OQMD"}, {"formula": "CaAuSn", "space_group": "Pnma", "share_of_atoms": 0.3, "formation_energy_eV_per_atom": -0.802, "structure_is_from": "the Materials Project"}, {"formula": "BaAu2Sn2", "space_group": "P4/nmm", "share_of_atoms": 0.25, "formation_energy_eV_per_atom": -0.641}, {"formula": "BaAu2", "space_group": "P6/mmm", "share_of_atoms": 0.15, "formation_energy_eV_per_atom": -0.816, "structure_is_from": "the Materials Project"}], "energy_above_that_mixture_meV_per_atom": 53}, "notes_on_the_results": {"notes": ["No lower state came from starting with parallel spins."]}, "run_times": {"relaxation_and_ground_state": ["The learned potential PET-MAD, first guess at the structure, which DFT may not use (10 atoms): 9 s on 4 vCPUs (AMD EPYC).", "r²SCAN single point, 5 runs (10 atoms): from 13 s (147 k-points, light settings) to 35 s (294 k-points) on 4 vCPUs (AMD EPYC), summing to 2.0 min.", "r²SCAN relaxation (10 atoms, 144 k-points, 5 steps): 14 s on 16 vCPUs (AMD EPYC).", "r²SCAN single point with band energies (10 atoms, 192 k-points, bands at 104 k-points): 18 s on 16 vCPUs (AMD EPYC).", "r²SCAN single point with density of states (10 atoms, 72 k-points, 576-point k-mesh for the density of states): 33 s on 4 vCPUs (AMD EPYC).", "r²SCAN+SOC single point with density of states (10 atoms, 72 k-points, 576-point k-mesh for the density of states): 35 s on 16 vCPUs (AMD EPYC).", "Together these used 29 vCPU-minutes."]}}